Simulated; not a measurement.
{"formula": "Sr2ZnGa3Al4", "space_group": "P-4m2", "property": "Bader charges", "method": {"name": "r²SCAN, with Bader's analysis of the density", "program": "our DFT code", "known_error": "In our tests on over 100 crystals, our DFT code's and VASP's mean charges of an element differed by 0.01 e in the median, and by about 0.3 e at most, in perchlorates, where our DFT code's match a calculation with all the electrons."}, "notes": ["Sites are numbered by element in the order of the structure's list, and are given only where an element's atoms differ by 0.05 e or more.", "A Bader charge is not an oxidation state: in a salt it's usually smaller, and in an alloy it also counts how the atoms share the space.", "Our own script averages the atoms' charges, and gives any maximum of the density on a bond between two like atoms of a non-metal or metalloid to those atoms.", "Electrons between the atoms, as in an electride, count as an atom's unless the density has a maximum there."], "values": {"mean_charges_e": {"Sr": 1.34, "Zn": -0.83, "Ga": -1.76, "Al": 0.86}, "charges_of_unlike_sites_e": {"Ga1": -1.28, "Ga2": -2.0, "Al1": 0.92, "Al2": 0.92, "Al3": 0.8}, "mean_basin_volumes_Å3": {"Sr": 19.2, "Zn": 22.6, "Ga": 29.8, "Al": 14.8}}, "structure": {"cell": {"a": 4.365, "c": 10.999}, "sites": [["Sr", "2g", 0, 0.5, 0.2465], ["Zn", "1a", 0, 0, 0], ["Ga", "1b", 0.5, 0.5, 0], ["Ga", "2g", 0, 0.5, 0.6366], ["Al", "1c", 0.5, 0.5, 0.5], ["Al", "1d", 0, 0, 0.5], ["Al", "2g", 0, 0.5, 0.8702]], "relaxed_in": "r²SCAN", "starting_structure": "a calculated one from the Alexandria database"}, "ground_state": {"method": "r²SCAN", "program": "our DFT code", "energy_above_hull_meV_per_atom": 31, "magnetic_order": "none"}, "run_times": {"this_property": ["Our DFT code, r²SCAN single point with Bader charges (10 atoms, 384 k-points): 34 s on 4 vCPUs (AMD EPYC)."]}}